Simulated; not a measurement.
{"formula": "La5SbSe4", "space_group": "I4/mmm", "property": "relaxed structure and formation energy", "method": {"name": "r²SCAN+rVV10", "program": "dft"}, "notes": ["The values with spin–orbit coupling rest on a further run, with no atom moved. All the others leave it out.", "The hull is built from a list of measured and predicted phases of these elements, in the same method. Most of those were relaxed by a learned potential and then loosely by DFT, which in a few left the potential's cell as it was.", "The states at the Fermi level are averaged over about 0.1 eV.", "A label such as La1 counts that element's sites, in the structure's order.", "The formation energy is relative to double hcp La, rhombohedral Sb and trigonal Se."], "values": {"formation_energy_eV_per_atom": -2.106, "energy_above_hull_meV_per_atom": 21, "cohesive_energy_eV_per_atom": 5.58, "band_gap_eV": 0.0, "states_at_fermi_level_per_eV_per_atom": 0.53, "unenhanced_sommerfeld_coefficient_mJ_per_K2_per_mol_of_atoms": 1.25, "density_g_per_cm3": 6.37, "volume_Å3_per_atom": 29.51, "magnetic_order": "none", "formation_energy_with_spin_orbit_eV_per_atom": -2.107, "band_gap_with_spin_orbit_eV": 0.0, "states_at_fermi_level_with_spin_orbit_per_eV_per_atom": 0.53, "dimensions_of_bonding": 3, "is_polar": false, "nearest_neighbours_Å": {"La–Se": 3.02, "La–Sb": 3.09}, "neighbours": {"La1": "4 Sb at 3.09 Å and 2 Se at 3.13 Å", "La2": "6 Se (1 at 3.02, 1 at 3.07 and 4 at 3.09 Å) [LaSe₆ octahedron]", "La3": "5 Se (1 at 3.02 and 4 at 3.09 Å) and 1 Sb at 3.18 Å", "Sb": "6 La (4 at 3.09 and 2 at 3.18 Å) [octahedron]", "Se1": "6 La (1 at 3.07, 4 at 3.09 and 1 at 3.13 Å)", "Se2": "6 La (2 at 3.02 and 4 at 3.09 Å)"}, "lowest_mixture_of_other_formulas": [{"formula": "LaSe", "space_group": "Fm-3m", "share_of_atoms": 0.7, "formation_energy_eV_per_atom": -2.274, "structure_is_from": "the Materials Project"}, {"formula": "La3Sb2Se", "space_group": "Fddd", "share_of_atoms": 0.3, "formation_energy_eV_per_atom": -1.783, "structure_is_from": "Alexandria"}], "energy_above_that_mixture_meV_per_atom": 21}, "structure": {"cell": {"a": 4.375, "c": 30.834}, "sites": [["La", "2a", 0, 0, 0], ["La", "4e", 0, 0, 0.201], ["La", "4e", 0, 0, 0.3967], ["Sb", "2b", 0, 0, 0.5], ["Se", "4e", 0, 0, 0.1014], ["Se", "4e", 0, 0, 0.2989]], "relaxed_in": "r²SCAN+rVV10", "before_relaxation": {"source": "a guess, made by putting other elements into a known structure and scaling its cell", "space_group": "I4/mmm", "cell": {"a": 4.382, "c": 30.999}, "sites": [["La", "2a", 0, 0, 0], ["La", "4e", 0, 0, 0.2011], ["La", "4e", 0, 0, 0.4015], ["Sb", "2b", 0, 0, 0.5], ["Se", "4e", 0, 0, 0.1007], ["Se", "4e", 0, 0, 0.3008]]}}, "notes_on_the_results": {"notes": ["DFT reaches this structure both by itself and after a learned potential has taken the relaxation's first steps. No distortion of lower symmetry was looked for, except any that an order of spins or orbitals brings, so the crystal may be unstable against one.", "Through its 2 Se, La1 shares corners with 10 La (La–Se–La 91 to 180°). Through its 6 Se, La2 shares edges with 12 La, and corners with 6 La (La–Se–La 180°). Through its 5 Se, La3 shares edges with 8 La, and corners with 9 La (La–Se–La 91 to 180°). That count leaves out Sb.", "Another structure of this formula, one from Alexandria in space group Immm, lies 9 meV per atom below the crystal. That structure has a formation energy of −2.115 eV per atom and 29.5 Å³ per atom, and is listed with 10 atoms in its primitive cell. On its own mesh of k-points, that structure's gap is zero in r²SCAN+rVV10.", "No lower state came from starting with parallel or opposed spins."], "on_the_method": {"known_error": "On compounds with a large volume per atom in our tests, it missed measured formation enthalpies by 0.06 eV per atom and volumes by 1.7% on average. Its competing phases and elements may have used any of our builds. Put on one zero, their energies agreed within 0.13 meV per atom in nine of ten, but about one magnetic run in fifty ended in another state."}}, "run_times": {"relaxation_and_ground_state": ["The learned potential PET-MAD, first guess at the structure, which DFT may not use (10 atoms): 13 s on 4 vCPUs (AMD EPYC).", "r²SCAN+rVV10 single point, 10 runs (10 atoms): from 12 s (128 k-points, light settings) to 31 s (128 k-points, spin-polarised, light settings) on 4 vCPUs (AMD EPYC), summing to 3.3 min.", "r²SCAN+rVV10 single point, 2 runs (20 atoms, 64 k-points, spin-polarised, light settings): 11 to 15 s each on 16 vCPUs (AMD EPYC).", "r²SCAN+rVV10 relaxation (10 atoms, 144 k-points, 4 steps): 10 s on 16 vCPUs (AMD EPYC).", "r²SCAN+rVV10 relaxation (10 atoms, 49 k-points, 4 steps): 15 s on 4 vCPUs (AMD EPYC).", "r²SCAN+rVV10 single point with band energies (10 atoms, 243 k-points, bands at 91 k-points): 12 s on 16 vCPUs (AMD EPYC).", "r²SCAN+rVV10 single point with density of states (10 atoms, 81 k-points, 648-point k-mesh for the density of states): 11 s on 16 vCPUs (AMD EPYC).", "r²SCAN+rVV10+SOC single point with density of states (10 atoms, 81 k-points, 648-point k-mesh for the density of states): 26 s on 16 vCPUs (AMD EPYC).", "Together these used 38 vCPU-minutes."]}}